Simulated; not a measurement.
{"formula": "LiTl2RhBr6", "space_group": "P-3m1", "property": "effective masses", "method": {"name": "r²SCAN+rVV10 without spin–orbit coupling or phonons, as the bare bands' conductivity masses, averaged over each edge's carriers at 300 K", "program": "The DFT code and BoltzTraP2 26.3.1", "known_error": "We have no test on the edges of a gap that may lie between d levels, whose masses depend strongly on the functional."}, "notes": ["A carrier's mass is the harmonic mean over directions.", "The distance to the next band is the least at one k-point, among the states within 0.1 eV of the edge.", "Spin–orbit coupling on its heavy atoms can change the masses markedly.", "Coordinates of k are in the reciprocal axes of the conventional cell.", "The remaining notes are on the crystal's structure and ground state.", "In our tests on compounds of Rh, Ir, Pd, Pt or Au with oxygen or a halogen, the gap in r²SCAN+rVV10 was typically 30 to 50% narrower than HSE06's, which may itself be too wide.", "With spin–orbit coupling a gap in r²SCAN+rVV10 is usually too narrow, so it needn't be nearer the real one than the gap without."], "structure": {"cell": {"a": 7.174, "c": 6.245}, "sites": [["Li", "1a", 0, 0, 0], ["Tl", "2d", "1/3", "2/3", 0.3038], ["Rh", "1b", 0, 0, 0.5], ["Br", "6i", 0.1641, 0.8359, 0.7296]], "relaxed_in": "r²SCAN+rVV10", "starting_structure": "a calculated one, made by putting other elements into a structure from the Materials Project or the Crystallography Open Database and relaxing it with the learned potential PET-OMat"}, "values": {"electron_mass_mₑ": 1.1, "electron_masses_by_direction_mₑ": {"in the ab plane": 0.74, "along c": 7.1}, "electron_density_of_states_mass_mₑ": 2.7, "effective_density_of_conduction_states_at_300_K_per_cm3": 1.1e+20, "conduction_bottom_at": "L", "distance_to_the_next_conduction_band_eV": 0.5, "hole_mass_mₑ": 2.1, "hole_masses_by_direction_mₑ": {"in the ab plane": 1.8, "along c": 3.2}, "hole_density_of_states_mass_mₑ": 5.7, "effective_density_of_valence_states_at_300_K_per_cm3": 3.5e+20, "valence_top_at": "near k = (0.37, 0.26, 0)", "distance_to_the_next_valence_band_eV": 0.0}, "ground_state": {"method": "r²SCAN+rVV10", "program": "dft", "energy_above_hull_meV_per_atom": 4, "magnetic_order": "none"}, "run_times": {"this_property": ["r²SCAN+rVV10 single point with band energies, 2 runs (10 atoms, 48 k-points): 9 s (bands at 31 k-points) and 12 s (bands at 1 k-point) on 4 vCPUs (Intel Xeon).", "r²SCAN+rVV10 single point with band energies, 4 runs (10 atoms, 48 k-points): from 11 s (bands at 181 k-points) to 23 s (bands at 320 k-points) on 16 vCPUs (Intel Xeon), summing to 59 s.", "BoltzTraP2, band interpolation and Boltzmann transport (10 atoms, 5 bands, 432 irreducible k-points): 4 s on 4 vCPUs (Intel Xeon).", "Together these used 17 vCPU-minutes."]}}